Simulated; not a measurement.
{"formula": "Zr5Fe4Co", "space_group": "P4/mmm", "property": "Bader charges", "method": {"name": "r²SCAN, with Bader's analysis of the density", "program": "our DFT code", "known_error": "In our tests on over 100 crystals, our DFT code's and VASP's mean charges of an element differed by 0.01 e in the median, and by about 0.3 e at most, in perchlorates, where our DFT code's match a calculation with all the electrons."}, "notes": ["A Bader charge is not an oxidation state: in a salt it's usually smaller, and in an alloy it also counts how the atoms share the space.", "Our own script averages the atoms' charges, and gives any maximum of the density on a bond between two like atoms of a non-metal or metalloid to those atoms.", "Electrons between the atoms, as in an electride, count as an atom's unless the density has a maximum there.", "The remaining notes are on the crystal's structure and ground state.", "r²SCAN puts the magnetic metals Cr, Fe and Co too low in energy beside many of their compounds, so one that has been made can seem unstable, most of all where that element is among its competing phases.", "r²SCAN can give a metal moments that are too large, or that the real one lacks, and can choose the wrong order."], "caution": "The crystal's structure or ground state is in some doubt; see the notes after the results.", "values": {"mean_charges_e": {"Zr": 1.25, "Fe": -1.25, "Co": -1.24}, "mean_basin_volumes_Å3": {"Zr": 14.4, "Fe": 17.9, "Co": 18.2}}, "structure": {"cell": {"a": 3.179, "c": 16.032}, "sites": [["Zr", "1a", 0, 0, 0], ["Zr", "2g", 0, 0, 0.199], ["Zr", "2g", 0, 0, 0.3979], ["Fe", "2h", 0.5, 0.5, 0.1002], ["Fe", "2h", 0.5, 0.5, 0.3005], ["Co", "1d", 0.5, 0.5, 0.5]], "relaxed_in": "r²SCAN", "starting_structure": "a calculated one from the Alexandria database"}, "ground_state": {"method": "r²SCAN", "program": "our DFT code", "energy_above_hull_meV_per_atom": 97, "magnetic_order": "antiferromagnetic", "kind_of_order_is_decided_in_this_method": false}, "notes_on_the_results": {"notes": ["The remaining notes are on the crystal's structure and ground state.", "The magnetic order is undecided, since the lowest states are too close to rank with confidence.", "In its magnetic order, a distortion strains the crystal by up to 0.9%, which is averaged out in the structure that is given."]}, "run_times": {"this_property": ["Our DFT code, r²SCAN single point with Bader charges (20 atoms, 256 k-points, spin-polarised): 1.9 min on 16 vCPUs (AMD EPYC)."]}}